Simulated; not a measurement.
{"property": "how strain changes a hop's barrier", "host": "bixbyite Sc2O3", "formula": "Sc2O3", "defect": "Y on a site of Sc paired with a vacancy of Sc", "symbol": "Y_Sc–v_Sc", "method": "Plane-wave PAW DFT, in a supercell of 160 sites with one k-point away from Γ, Gaussian smearing of 0.01 eV and no symmetry, at 0 K and without vibrations, dispersion or spin–orbit coupling. The starts are the lowest form and the highest saddle of the lowest path for long-range travel that a search with elastic bands had found in r²SCAN, without strain and with an older build. That path keeps the vacancy within 4.8 Å of the guest. r²SCAN relaxed the atoms to 0.005 eV/Å without strain, and to 0.01 at each strain of the series. The saddle, to twice those forces, came from a minimum-mode search that tested its curvature and order once but not its ends, and was mostly followed by relaxations across that mode and our own Newton steps along it. HSE06 and PBEsol each moved the atoms again, without strain. Each method has its own lattice and elastic constants, and its cutoff's middle is 570 eV in r²SCAN, 510 eV in HSE06 and 510 eV in PBEsol. Each relaxed cell was searched for lower electronic states. A strained one starts from the unstrained structure and magnetic order, so another form may come lower under strain. Dipoles come from the stress less the perfect supercell's, averaged over the defect's own symmetry. Charged formation energies have Kumagai and Oba's correction, with r²SCAN's static permittivity and its slope in the strain. Their dipoles take the band edge's own slope, in place of the program's estimated offset. A barrier is a plain difference of energies.", "known_error": "This kind missed its check against measurements. The main methods missed five measured migration volumes, all small, by 93% of their mean size on average. Only one was in a host with a gap, germanium, where r²SCAN has the right sign but over twice the size. No saddle's anisotropy was checked. A migration volume can depend on the supercell's size, mostly in oxides and Ge. In r²SCAN a larger supercell changed 13 of 77 migration volumes by over 10% and 0.5 Å³, with a median of 19% among those. Ten of them were among the 32 in oxides, and two among the five in Ge.", "definitions": "Strain and stress are positive in tension. The conventional cell's a lies along x and its b in the plane of x and y, and tensors are listed as xx, yy, zz, yz, xz and xy. The elastic dipole is minus the formation energy's slope in the strain, with the atoms' chemical potentials fixed. The relaxation volume is that energy's slope in the pressure, where 1 Å³ is 6.24 meV/GPa. It's the crystal's change of volume at a fixed number of sites. An atom's listed neighbours are only its nearest, and may leave out bonds that are over about a tenth longer. So these volumes and the series leave out the new site that a vacancy's atom may take elsewhere, which its formation volume and enthalpy would include. A charged defect's values depend on where its electrons go, and have the Fermi level tied to the valence band's top unless they name the conduction band. Where a strain splits either edge, dipoles and slopes take its mean. The barrier is the saddle's energy over the lowest form's, which needn't lie beside it, and leaves out the defect's formation. The migration dipole is the saddle's less the mean over the lowest form's orientations, and a positive migration volume means that pressure raises the barrier. Under biaxial strain the crystal is a film on the named plane with a free face, and under uniaxial stress a bar along the named direction with free sides, both by linear elasticity. Slopes are for the printed orientation under each equivalent plane or direction. The series takes at each sign the one that lowers the energy most, as if the defect could turn, and does so for the form and the saddle separately, so it gives the easiest copy of this hop, which needn't be enough for long-range travel. The barrier's slopes hold only while a strain splits the lowest form's orientations by less than kT.", "notes": ["Another saddle on the path lay within 0.15 eV of this one, and could become the highest under strain.", "Another form lay within 0.15 eV of the lowest, and could fall below it under strain.", "Another path's top lay within 0.15 eV of this saddle, and could come lower under strain.", "This charge needn't be the stable one at a given Fermi level.", "Without strain, one such path runs only along one line, or any equivalent one, and the search found none as low that spreads further."], "host_crystal": {"space_group": "Ia-3", "a_b_c_Å": {"r²SCAN": [9.834, 9.834, 9.834], "HSE06": [9.825, 9.825, 9.825], "PBEsol": [9.788, 9.788, 9.788]}, "volume_per_atom_Å3": {"r²SCAN": 11.89, "HSE06": 11.85, "PBEsol": 11.72}, "bulk_modulus_GPa": {"r²SCAN": 182, "HSE06": 182, "PBEsol": 179}, "elastic_constants_in_r²SCAN_GPa": {"C11": 288, "C12": 129, "C44": 93}, "band_gap_eV": {"r²SCAN": 4.44, "HSE06": 5.71, "PBEsol": 3.86}, "gap_under_pressure_meV_per_GPa": {"r²SCAN": 8.3, "HSE06": 8.1, "PBEsol": 6.1}}, "lowest_form": {"charge": -3, "net_spin_μB": 0, "structure_in_r²SCAN": {"point_group_within_0.1_Å": "1", "in_words": "One Y has 6 O at 2.12 to 2.31 Å, and lies on a site of Sc, which in the perfect crystal has 6 neighbours at a mean 2.12 Å. A site of Sc, which in the perfect crystal has 6 neighbours at a mean 2.12 Å, is empty, with 6 O at 2.31 to 2.49 Å from its middle. The host's other largest moves are O by 0.42 Å, O by 0.31 Å and O by 0.31 Å.", "nearest_atoms_Å": ["Y 1.18 0.02 -1.03", "O -0.17 -1.50 -0.42", "O 0.13 0.95 -2.71", "O 0.18 1.74 -0.10", "O 2.39 -0.99 -2.63", "O 2.92 1.32 -0.28", "O 2.53 -1.46 0.14", "O -2.58 -1.58 2.15", "O -2.30 1.39 2.59", "O 0.41 -1.16 2.44", "O -2.76 1.13 -0.40"]}, "Bader_charges_and_volumes_in_r²SCAN": "Y +2.19 e and 12.4 Å³; the perfect host's O -1.40 e and 14.1 Å³; the perfect host's Sc +2.10 e and 8.6 Å³", "elastic_dipole_eV": {"r²SCAN": [17.5, 21.1, 19.1, 2.3, 4.1, 1.4], "HSE06": [18.3, 21.9, 19.9, 2.3, 4.0, 1.4], "PBEsol": [16.8, 20.2, 18.3, 2.2, 3.8, 1.3]}, "relaxation_volume_Å3": {"r²SCAN": 16.9, "HSE06": 17.6, "PBEsol": 16.5}, "relaxation_volume_with_the_Fermi_level_at_the_conduction_band_Å3": {"r²SCAN": 12.9, "HSE06": 13.7, "PBEsol": 13.6}}, "saddle": {"charge": -3, "net_spin_μB": 0, "structure_in_r²SCAN": {"point_group_within_0.1_Å": "1", "in_words": "One Y has 6 O at 2.13 to 2.28 Å, and lies 0.22 Å from a site of Sc, which in the perfect crystal has 6 neighbours at a mean 2.12 Å. One Sc lies between the sites, with 1 O at 1.84 Å, 2 O at 2.02 to 2.04 Å and 1 O at 2.48 Å. A site of Sc, which in the perfect crystal has 6 neighbours at a mean 2.12 Å, is empty, with 1 O at 2.06 Å and 5 O at 2.22 to 2.34 Å from its middle. A site of Sc, which in the perfect crystal has 6 neighbours at a mean 2.12 Å, is empty, with 6 O at 2.15 to 2.46 Å from its middle. The host's other largest moves are O by 0.35 Å.", "nearest_atoms_Å": ["Sc -0.26 -0.73 -0.18", "Y 1.82 1.28 1.10", "O -2.01 -0.14 -0.28", "O 0.19 -0.12 1.70", "O 0.61 -2.44 -0.84", "O 0.60 2.16 -0.41", "O 0.54 -0.39 -2.50", "O 3.37 2.54 1.96", "O 2.79 0.09 -0.46", "O -2.20 -2.86 -0.48", "O 0.51 2.60 2.36", "O 2.94 -0.30 2.31", "O 0.75 -2.90 1.99", "O -2.17 -2.51 2.46", "O -2.37 -0.01 -3.08", "O 0.34 2.54 -3.28", "O -2.25 2.74 -0.55"]}, "Bader_charges_and_volumes_in_r²SCAN": "Y +2.15 e and 11.9 Å³; Sc +2.04 e and 10.2 Å³", "elastic_dipole_eV": {"r²SCAN": [26.1, 20.3, 13.0, 2.8, 5.1, -6.5], "HSE06": [27.2, 21.4, 13.8, 2.7, 5.2, -6.2], "PBEsol": [25.0, 19.5, 12.5, 2.7, 4.9, -6.2]}, "relaxation_volume_Å3": {"r²SCAN": 17.4, "HSE06": 18.3, "PBEsol": 17.0}, "relaxation_volume_with_the_Fermi_level_at_the_conduction_band_Å3": {"r²SCAN": 13.4, "HSE06": 14.4, "PBEsol": 14.1}}, "hop": {"largest_moves_between_its_ends": "Sc by (0.7, 1.5, -1.2) Å", "barrier_eV": {"r²SCAN": 2.71, "HSE06": 2.77, "PBEsol": 2.58}, "migration_dipole_eV": {"r²SCAN": [6.9, 1.1, -6.1, 2.8, 5.1, -6.5], "HSE06": [7.2, 1.4, -6.2, 2.7, 5.2, -6.2], "PBEsol": [6.6, 1.1, -5.9, 2.7, 4.9, -6.2]}, "migration_volume_Å3": {"r²SCAN": 0.6, "HSE06": 0.7, "PBEsol": 0.6}, "slopes_of_the_barrier": {"meV_per_%_of_biaxial_strain": {"(0 0 1)": {"r²SCAN": -135, "HSE06": -140, "PBEsol": -131}, "(0 1 0)": {"r²SCAN": 2, "HSE06": 2, "PBEsol": 2}, "(1 0 0)": {"r²SCAN": 112, "HSE06": 112, "PBEsol": 109}}, "meV_per_%_of_strain_under_uniaxial_stress": {"[1 1 0]": {"r²SCAN": 29, "HSE06": 24, "PBEsol": 27}, "[1 -1 0]": {"r²SCAN": -132, "HSE06": -131, "PBEsol": -127}, "[1 0 -1]": {"r²SCAN": 64, "HSE06": 65, "PBEsol": 62}, "[1 0 1]": {"r²SCAN": -63, "HSE06": -64, "PBEsol": -60}, "[0 1 -1]": {"r²SCAN": 77, "HSE06": 75, "PBEsol": 74}, "[0 1 1]": {"r²SCAN": 8, "HSE06": 9, "PBEsol": 8}}}, "classical_rates_with_an_assumed_prefactor_of_1e13_per_s": {"at_400_°C": {"log10_of_hops_per_s": {"r²SCAN": -7.3, "HSE06": -7.7, "PBEsol": -6.3}, "factor_at_1_GPa_of_pressure": {"r²SCAN": 0.94, "HSE06": 0.93, "PBEsol": 0.94}, "range_of_the_methods_in_decades": 1.4}}}, "agreement_of_the_methods": "Each of the defect's volumes and slopes has 3 methods. Of the 13 that aren't close to zero, they agree on every sign, and their range is a median 6% of the largest size.", "series_in_r²SCAN": {"hydrostatic_pressure": {"volume_change_%": [-1.5, 0.0, 1.5], "pressure_GPa": [2.83, 0.0, -2.64], "lowest_form": {"mean_distance_from_Y_to_its_6_nearest_O_Å": [2.217, 2.227, 2.237], "mean_distance_from_an_empty_site_of_Sc_to_its_neighbours_Å": [2.369, 2.397, 2.426]}, "saddle": {"mean_distance_from_Y_to_its_6_nearest_O_Å": [2.202, 2.21, 2.218], "mean_distance_from_an_empty_site_of_Sc_to_its_neighbours_less_any_that_has_left_its_site_Å": [2.25, 2.272, 2.293]}, "barrier_eV": [2.713, 2.706, 2.695]}, "biaxial_strain_on_(0 0 1)_unless_another_is_named": {"strain_%": [-2.0, -1.0, 0.0, 1.0, 2.0], "stress_GPa": [-6.42, -3.11, 0.0, 2.92, 5.64], "volume_change_per_unit_strain": 1.1, "lowest_form": {"plane": ["(0 1 0)", "(0 1 0)", null, "(1 0 0)", "(1 0 0)"], "mean_distance_from_Y_to_its_6_nearest_O_Å": [2.22, 2.223, 2.227, 2.237, 2.247], "mean_distance_from_an_empty_site_of_Sc_to_its_neighbours_Å": [2.359, 2.378, 2.397, 2.419, 2.442]}, "saddle": {"plane": ["(1 0 0)", "(1 0 0)", null, "(0 0 1)", "(0 0 1)"], "mean_distance_from_Y_to_its_6_nearest_O_Å": [2.201, 2.205, 2.21, 2.217, 2.224], "mean_distance_from_an_empty_site_of_Sc_to_its_neighbours_less_any_that_has_left_its_site_Å": [2.24, 2.256, 2.272, 2.29, 2.308]}, "barrier_eV": [2.529, 2.623, 2.706, 2.587, 2.445]}, "uniaxial_stress_along_[1 1 0]_unless_another_is_named": {"strain_%": [-1.0, 0.0, 1.0], "stress_GPa": [-2.34, 0.0, 2.25], "volume_change_per_unit_strain": 0.42, "lowest_form": {"direction": ["[1 0 -1]", null, "[0 1 1]"], "mean_distance_from_Y_to_its_6_nearest_O_Å": [2.227, 2.227, 2.23], "mean_distance_from_an_empty_site_of_Sc_to_its_neighbours_Å": [2.392, 2.397, 2.408]}, "saddle": {"direction": ["[0 1 -1]", null, "[1 -1 0]"], "mean_distance_from_Y_to_its_6_nearest_O_Å": [2.209, 2.21, 2.214], "mean_distance_from_an_empty_site_of_Sc_to_its_neighbours_less_any_that_has_left_its_site_Å": [2.264, 2.272, 2.277]}, "barrier_eV": [2.693, 2.706, 2.614]}}, "run_times": ["r²SCAN relaxation and search for lower states of the perfect supercell, in the DFT code (160 atoms): 311 s on 8 vCPUs (AMD EPYC).", "r²SCAN relaxation and search for lower states, in the DFT code (159 atoms): 462 s on 8 vCPUs (AMD EPYC 9755).", "r²SCAN relaxations and searches for lower states under strain of the perfect supercell, in the DFT code, 8 runs (160 atoms): 413 to 1,122 s each on 8 vCPUs (AMD EPYC).", "r²SCAN relaxations and searches for lower states under strain, in the DFT code (159 atoms): 3,644 s on 8 vCPUs (AMD EPYC 9755).", "r²SCAN saddle search and search for lower states, in the DFT code (159 atoms): 1,170 s on 8 vCPUs (AMD EPYC 9755).", "r²SCAN saddle searches and searches for lower states under strain, in the DFT code (159 atoms): 3,858 s on 8 vCPUs (AMD EPYC 9755).", "HSE06 relaxation and search for lower states of the perfect supercell, in the DFT code (160 atoms): 33 s on one H200.", "HSE06 relaxation and search for lower states, in the DFT code (159 atoms): 48 s on one H100.", "HSE06 saddle search and search for lower states, in the DFT code (159 atoms): 39 s on one H100.", "PBEsol relaxation and search for lower states of the perfect supercell, in the DFT code (160 atoms): 114 s on 8 vCPUs (AMD EPYC).", "PBEsol relaxation and search for lower states, in the DFT code (159 atoms): 201 s on 8 vCPUs (AMD EPYC 9755).", "PBEsol saddle search and search for lower states, in the DFT code (159 atoms): 142 s on 8 vCPUs (AMD EPYC 9755)."]}